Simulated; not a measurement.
{"formula": "Sc4Hf2C3S3", "space_group": "C2/c", "property": "relaxed structure and formation energy", "method": {"name": "r²SCAN", "program": "dft", "known_error": "On compounds other than oxides and halides in our tests, it missed measured formation enthalpies by 0.06 eV per atom and volumes by 1.6% on average. Its competing phases and elements may have used any of our builds. Put on one zero, their energies agreed within 0.13 meV per atom in nine of ten, but about one magnetic run in fifty ended in another state."}, "notes": ["A learned potential took the relaxation's first steps, and DFT finished it. No distortion of lower symmetry was looked for, except any that an order of spins or orbitals brings, so the crystal may be unstable against one.", "The values with spin–orbit coupling rest on a further run, with no atom moved. All the others leave it out.", "The hull is built from a list of measured and predicted phases of these elements, in the same method. Most of those were relaxed by a learned potential and then loosely by DFT, which in a few left the potential's cell as it was.", "In our tests the cohesive energies of 22 transition metals missed by 0.4 eV per atom on average, and a compound carries its elements' errors in proportion.", "The states at the Fermi level are averaged over about 0.1 eV.", "A label such as Sc1 counts that element's sites, in the structure's order.", "Our list of phases has no other structure of this formula, so none was compared."], "values": {"formation_energy_eV_per_atom": -1.553, "energy_above_hull_meV_per_atom": 54, "cohesive_energy_eV_per_atom": 6.6, "band_gap_eV": 0.0, "states_at_fermi_level_per_eV_per_atom": 0.28, "unenhanced_sommerfeld_coefficient_mJ_per_K2_per_mol_of_atoms": 0.66, "density_g_per_cm3": 6.12, "volume_Å3_per_atom": 15.13, "magnetic_order": "none", "formation_energy_with_spin_orbit_eV_per_atom": -1.552, "band_gap_with_spin_orbit_eV": 0.0, "states_at_fermi_level_with_spin_orbit_per_eV_per_atom": 0.28, "dimensions_of_bonding": 3, "is_polar": false, "nearest_neighbours_Å": {"Hf–C": 2.26, "Sc–C": 2.34, "Sc–S": 2.63}, "neighbours": {"Sc1 and Sc2": "3 C at 2.34 to 2.37 Å, 3 S at 2.63 to 2.66 Å, 4 Hf at 3.13 to 3.46 Å and 6 Sc at 3.15 to 3.50 Å [ScC₃S₃ octahedron, angles 81 to 96°]", "Hf": "3 C (2 at 2.26 and 1 at 2.28 Å), 3 S (2 at 2.66 and 1 at 2.68 Å), 2 Hf at 3.11 and 3.62 Å and 8 Sc at 3.13 to 3.46 Å [HfC₃S₃ octahedron, angles 79 to 97°]", "C1": "2 Hf at 2.28 Å and 4 Sc (2 at 2.34 and 2 at 2.35 Å)", "C2": "2 Hf at 2.26 Å and 4 Sc (2 at 2.34, 1 at 2.36 and 1 at 2.37 Å)", "S1 and S2": "4 Sc at 2.63 to 2.66 Å and 2 Hf at 2.66 to 2.68 Å"}, "lowest_mixture_of_other_formulas": [{"formula": "HfC", "space_group": "Fm-3m", "share_of_atoms": 0.333, "formation_energy_eV_per_atom": -1.086, "structure_is_from": "the Materials Project"}, {"formula": "Sc6CS5", "space_group": "C2/m", "share_of_atoms": 0.333, "formation_energy_eV_per_atom": -1.96, "structure_is_from": "Alexandria"}, {"formula": "Sc3CS2", "space_group": "C2/m", "share_of_atoms": 0.333, "formation_energy_eV_per_atom": -1.777, "structure_is_by_analogy": true}], "energy_above_that_mixture_meV_per_atom": 54}, "structure": {"cell": {"a": 10.257, "b": 5.927, "c": 12.432, "beta": 106.04}, "sites": [["Sc", "8f", 0.118, 0.0797, 0.1036], ["Sc", "8f", 0.2137, 0.086, 0.3962], ["Hf", "8f", 0.0526, 0.415, 0.9014], ["C", "4c", 0.25, 0.25, 0], ["C", "8f", 0.0799, 0.2602, 0.5], ["S", "4e", 0, 0.9147, 0.25], ["S", "8f", 0.1656, 0.4179, 0.25]], "relaxed_in": "r²SCAN", "before_relaxation": {"source": "a calculated one from the Open Quantum Materials Database", "space_group": "C2/c", "cell": {"a": 10.262, "b": 5.929, "c": 12.453, "beta": 106}, "sites": [["Sc", "8f", 0.1179, 0.0802, 0.1035], ["Sc", "8f", 0.2139, 0.086, 0.3963], ["Hf", "8f", 0.0523, 0.4149, 0.9011], ["C", "4c", 0.25, 0.25, 0], ["C", "8f", 0.0801, 0.2595, 0.5], ["S", "4e", 0, 0.9154, 0.25], ["S", "8f", 0.1656, 0.4184, 0.2498]]}}, "notes_on_the_results": {"notes": ["Through its 3 C and 3 S, each Sc shares a face with 1 Sc, edges with 5 Sc and 4 Hf, and corners with 5 Sc (Sc–C/S–Sc 135 to 180°) and 4 Hf. Through its 3 C and 3 S, Hf shares a face with 1 Hf, edges with 8 Sc and 1 Hf, and corners with 8 Sc and 1 Hf (Hf–C–Hf 180°).", "The formation energy is relative to hcp Sc (ferromagnetic in r²SCAN, unlike the real metal; the moments lower that metal by about 40 meV per Sc atom), hcp Hf, graphite and orthorhombic S₈.", "No lower state came from starting with parallel spins."]}, "run_times": {"relaxation_and_ground_state": ["The learned potential PET-MAD, first guess at the structure, which DFT may not use (24 atoms): 16 s on 4 vCPUs (AMD EPYC).", "r²SCAN single point, 5 runs (24 atoms): from 12 s (100 k-points, light settings) to 58 s (288 k-points) on 16 vCPUs (Intel Xeon), summing to 2.5 min.", "r²SCAN relaxation (24 atoms, 120 k-points, 5 steps): 34 s on 16 vCPUs (Intel Xeon).", "r²SCAN single point with band energies (24 atoms, 144 k-points, bands at 202 k-points): 85 s on 16 vCPUs (Intel Xeon).", "r²SCAN single point with density of states (24 atoms, 50 k-points, 400-point k-mesh for the density of states): 35 s on 16 vCPUs (Intel Xeon).", "r²SCAN+SOC single point with density of states (24 atoms, 50 k-points, 400-point k-mesh for the density of states): 1.8 min on 16 vCPUs (Intel Xeon).", "Together these used 1.8 vCPU-hours."]}}